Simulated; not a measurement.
{"material": "amorphous SiO₂/largely crystalline HfO₂ with an oxide layer of 50% Al and 50% P", "family": "dipole layers between amorphous silica and largely crystalline hafnia", "design": {"dopant": "P", "codopant": "Al", "share": 50}, "added_cations_1e14_per_cm2": {"Al": 3.63, "P": 3.63}, "method": "Learned potentials made this structure. NEP89 quenched the two films, and PET-MAD relaxed them, and then, with every mass set to 25 u, melted the middle of the stack at 5000 K, held it at 3200 K for 4.5 ps, cooled it to 1400 K in 9 ps and then to 100 K, and relaxed it. r²SCAN at 500 eV (PAW, Γ point, dipole correction) then relaxed it for up to 12 steps, towards 0.12 eV/Å. Atoms tagged 0 stayed where the potentials put them, and those tagged 2 moved as one body. The undoped stacks' and crystalline oxides' values were calculated beforehand in the DFT code, with the same PAW files. A threshold shift is the vacuum step of a blank, which is the same stack with a layer of HfO₂, less this stack's. In trials with P alone, no chain of bonds joined the silica to the hafnia in 3 of 16 cells. The shift of such a cell is that of two separate faces with the oxide between them, and not of a bonded gate stack.", "check_against_measurements": "This method missed its check: for six elements, differences between mean shifts were 0.32 V off, where 0.25 was allowed and predicting no change gives 0.44. That supports a large change's direction, and not its size. The other quantities are unchecked. Measured with Al alone, in other stacks: +40 mV for each 10¹⁴/cm² (Suarez-Segovia et al., IEEE Electron Device Letters), and +0.12 V for 0.56 nm of its oxide (Zheng et al., IEEE Transactions on Electron Devices, 2022). No measured shift was compared for P.", "limits": "There is no silicon channel, gate metal or fixed charge, and the layer was put at the interface by hand. The potentials have no explicit long-range electrostatics. PET-MAD's energies favour large dipoles more than r²SCAN's do, so it probably exaggerates differences between layers. The slab's free faces can set its gap. The melt's height is fixed by an assumed volume for each oxide, which the added thickness mostly repeats.", "note": "This is one small glass. Its step scatters from glass to glass by 0.6 to 1.2 V, depending on the layer, so only the mean of many is a prediction. A state's shares are as the DFT code divides it among the atoms, and another division would give other shares.", "zero_of_the_shifts": "The blank only adds HfO₂ to HfO₂, which should shift nothing, yet its vacuum step lies 0.26 ± 0.05 V from that of the stack with no layer, for an unknown cause. So the zero of these shifts is unsure by about that much, and those from the blank were mostly more negative than the measured ones. This layer's mean shift is negative from the blank and positive from the stack with no layer, so the calculation doesn't show which way it moves a threshold.", "threshold_shift_of_all_cells_V": {"mean": -0.025, "standard_error": 0.11, "cells": 124, "mean_from_the_stack_with_no_layer": 0.246}, "r2SCAN": {"vacuum_step_hafnia_less_silica_eV": -1.815, "slab_gap_eV": 3.602, "highest_filled_state_shares": {"Si": 0.04, "O": 0.94, "Hf": 0.0, "P": 0.01, "Al": 0.01}, "lowest_empty_state_shares": {"Si": 0.0, "O": 0.39, "Hf": 0.61, "P": 0.0, "Al": 0.0}, "threshold_shift_V": 0.964, "largest_force_left_eV_per_angstrom": 0.107, "dopants": {"Al": {"effective_coordination_number": 4.11, "oxygen_bond_angstrom": 1.765, "share_of_its_oxygens_on_Si": 0.44, "share_of_its_oxygens_on_Hf": 0.25}, "P": {"effective_coordination_number": 3.92, "oxygen_bond_angstrom": 1.532, "share_of_its_oxygens_on_Si": 0.27, "share_of_its_oxygens_on_Hf": 0.33}}, "Si_O_Si_bridges": 43, "oxygens_on_one_Si": 10, "O_O_bonds": 0}, "structure_from_the_learned_potentials": {"cell_angstrom": [10.5, 10.5, 29.0], "elements": "Si O Si O O O O O O Si O O O O Si Si O Si O Si O O O O Si O Si Si O O Si O O Si Si Si O O O Si O Si O O O Si Si Si Si O O O O O O O O O O O Si Si O O Si O O Si O O O O O O O Hf Hf O O Hf O O O Hf O O Hf O Hf O O Hf O Hf O O Hf Hf O O Hf O O Hf O O O O Hf Hf Hf O O O O O Hf O Hf O O O O O O O O Hf Hf O O O Hf Hf Hf O O O O O O Hf Hf O O P O O P Al O Al O P Al O O O O O O Al O O P O O O", "tags": "000101000011010100011110011110011111011001010010000110010001110111100011112121111121212121212111112212112121222211122122222112111221221212221222111111111111111111111111", "positions_angstrom": [[9.522, 5.212, 6.306], [1.116, 10.161, 7.516], [8.882, 2.516, 6.299], [2.093, 5.979, 11.995], [2.77, 6.05, 5.473], [6.415, 3.928, 11.458], [8.828, 3.955, 5.522], [6.67, 3.954, 8.872], [2.35, 8.626, 5.591], [1.227, 9.735, 5.927], [10.12, 5.837, 11.5], [8.614, 4.356, 12.889], [7.623, 1.512, 6.032], [4.827, 8.143, 10.038], [9.323, 7.994, 6.246], [3.19, 4.671, 9.045], [2.025, 3.406, 5.211], [4.542, 7.228, 8.756], [2.175, 1.933, 7.262], [3.878, 0.681, 10.59], [6.846, 9.955, 10.312], [0.931, 1.623, 9.727], [2.82, 1.424, 11.551], [5.944, 7.46, 7.938], [6.15, 8.318, 6.558], [4.537, 10.04, 11.485], [9.411, 5.762, 12.977], [9.955, 8.138, 9.325], [3.109, 0.397, 9.177], [8.635, 5.38, 7.674], [1.447, 2.0, 5.804], [8.333, 7.958, 9.61], [5.21, 1.791, 10.53], [5.736, 8.982, 11.115], [7.939, 3.541, 11.688], [1.266, 1.866, 11.359], [1.71, 0.561, 5.084], [4.052, 3.319, 9.257], [3.819, 4.044, 12.103], [3.375, 7.465, 6.042], [9.518, 6.581, 5.463], [10.306, 0.138, 13.656], [7.717, 8.217, 6.138], [4.251, 5.805, 9.415], [3.365, 7.484, 7.667], [2.111, 4.739, 6.187], [1.037, 6.053, 10.769], [8.258, 4.146, 8.649], [6.875, 0.624, 7.198], [3.033, 4.495, 7.483], [9.944, 7.774, 7.752], [8.62, 2.977, 16.662], [0.363, 1.051, 12.41], [5.924, 9.937, 6.65], [8.842, 2.826, 7.897], [9.826, 9.744, 9.727], [4.935, 7.755, 5.586], [0.576, 4.932, 6.686], [10.242, 9.147, 5.557], [0.764, 7.44, 9.961], [8.172, 9.626, 9.485], [5.569, 2.757, 9.154], [5.98, 1.523, 8.19], [8.587, 7.023, 13.367], [2.375, 4.457, 12.516], [8.724, 3.844, 10.239], [6.482, 8.201, 12.264], [1.67, 0.915, 8.414], [10.326, 1.927, 5.927], [8.086, 10.448, 8.043], [1.722, 4.99, 9.684], [1.253, 3.423, 11.881], [5.436, 1.855, 13.217], [10.144, 5.968, 18.506], [1.449, 4.737, 23.912], [1.685, 0.046, 18.499], [8.454, 6.182, 22.382], [6.182, 3.924, 16.739], [8.54, 1.207, 20.259], [10.168, 7.544, 19.636], [10.463, 7.969, 15.638], [1.372, 1.076, 20.217], [6.697, 2.346, 21.906], [10.26, 2.417, 19.638], [1.442, 2.293, 23.849], [6.982, 5.818, 18.512], [3.198, 3.589, 23.488], [1.549, 3.595, 19.932], [6.699, 3.596, 23.492], [0.021, 3.645, 17.949], [4.952, 9.987, 23.908], [3.442, 2.695, 19.722], [10.196, 7.589, 21.891], [2.944, 7.694, 19.837], [3.326, 4.113, 18.163], [2.63, 6.825, 18.086], [3.696, 8.071, 16.712], [5.149, 0.0, 18.246], [6.702, 10.316, 22.095], [8.455, 9.994, 23.906], [6.866, 2.323, 19.813], [3.202, 5.06, 22.096], [4.947, 6.633, 16.791], [6.639, 7.374, 19.744], [10.199, 10.315, 22.085], [3.306, 1.269, 18.277], [3.197, 2.339, 21.9], [1.403, 6.368, 20.253], [4.952, 0.93, 22.386], [10.202, 8.843, 23.474], [1.45, 0.927, 22.374], [10.191, 2.343, 21.895], [1.181, 8.916, 19.635], [2.43, 7.809, 15.121], [8.458, 6.849, 20.361], [8.45, 2.301, 23.858], [4.952, 6.178, 22.385], [7.196, 1.825, 14.867], [3.204, 8.841, 23.478], [6.712, 7.594, 21.9], [3.206, 7.587, 21.896], [3.204, 10.312, 22.088], [4.946, 4.739, 23.916], [4.825, 9.674, 16.509], [3.531, 9.197, 18.665], [1.452, 7.546, 23.844], [5.045, 1.13, 20.216], [1.492, 5.013, 18.396], [8.671, 4.756, 17.725], [8.462, 7.55, 23.857], [6.701, 5.066, 22.103], [0.544, 3.209, 15.285], [8.45, 0.934, 22.38], [1.451, 6.173, 22.378], [5.164, 5.019, 17.918], [4.945, 2.296, 23.862], [8.402, 3.622, 19.45], [4.957, 7.547, 23.855], [8.451, 4.744, 23.913], [10.201, 5.06, 22.092], [4.787, 6.628, 20.115], [6.707, 8.844, 23.484], [10.198, 3.59, 23.484], [1.453, 9.987, 23.899], [1.667, 9.503, 16.658], [1.035, 4.612, 15.025], [5.284, 3.675, 19.662], [8.724, 6.316, 16.348], [6.852, 1.311, 13.476], [10.131, 2.086, 16.312], [0.059, 5.446, 14.161], [6.986, 2.428, 16.435], [6.894, 10.328, 13.472], [1.263, 8.767, 15.354], [7.825, 8.657, 13.432], [6.339, 9.125, 19.032], [0.124, 1.177, 17.873], [7.834, 1.969, 12.382], [8.024, 8.602, 15.496], [9.288, 9.59, 13.08], [6.529, 1.487, 17.892], [5.092, 2.973, 11.964], [1.377, 5.328, 16.304], [9.226, 8.325, 17.813], [8.983, 7.826, 16.351], [1.151, 9.687, 14.152], [2.318, 4.481, 14.155], [9.965, 0.877, 15.045]]}, "structure_after_r2SCAN": {"cell_angstrom": [10.5, 10.5, 29.0], "elements": "Si O Si O O O O O O Si O O O O Si Si O Si O Si O O O O Si O Si Si O O Si O O Si Si Si O O O Si O Si O O O Si Si Si Si O O O O O O O O O O O Si Si O O Si O O Si O O O O O O O Hf Hf O O Hf O O O Hf O O Hf O Hf O O Hf O Hf O O Hf Hf O O Hf O O Hf O O O O Hf Hf Hf O O O O O Hf O Hf O O O O O O O O Hf Hf O O O Hf Hf Hf O O O O O O Hf Hf O O P O O P Al O Al O P Al O O O O O O Al O O P O O O", "tags": "000101000011010100011110011110011111011001010010000110010001110111100011112121111121212121212111112212112121222211122122222112111221221212221222111111111111111111111111", "positions_angstrom": [[9.522, 5.212, 6.306], [1.116, 10.161, 7.516], [8.882, 2.516, 6.299], [2.125, 6.146, 11.891], [2.77, 6.05, 5.473], [6.448, 4.082, 11.474], [8.828, 3.955, 5.522], [6.67, 3.954, 8.872], [2.35, 8.626, 5.591], [1.227, 9.735, 5.927], [10.142, 5.913, 11.349], [8.67, 4.461, 12.839], [7.623, 1.512, 6.032], [4.789, 8.179, 10.022], [9.323, 7.994, 6.246], [3.214, 4.687, 9.03], [2.025, 3.406, 5.211], [4.542, 7.228, 8.756], [2.175, 1.933, 7.262], [3.864, 0.755, 10.592], [6.821, 9.984, 10.287], [0.944, 1.739, 9.647], [2.8, 1.532, 11.522], [5.944, 7.46, 7.938], [6.15, 8.318, 6.558], [4.509, 10.1, 11.472], [9.455, 5.881, 12.835], [9.982, 8.228, 9.298], [3.097, 0.415, 9.193], [8.635, 5.38, 7.674], [1.447, 2.0, 5.804], [8.374, 8.009, 9.642], [5.225, 1.852, 10.532], [5.694, 9.031, 11.087], [7.959, 3.639, 11.66], [1.274, 2.037, 11.249], [1.71, 0.561, 5.084], [4.048, 3.311, 9.212], [3.852, 4.198, 11.868], [3.375, 7.465, 6.042], [9.518, 6.581, 5.463], [10.238, 0.325, 13.398], [7.717, 8.217, 6.138], [4.304, 5.794, 9.4], [3.365, 7.484, 7.667], [2.111, 4.739, 6.187], [1.073, 6.174, 10.666], [8.258, 4.146, 8.649], [6.875, 0.624, 7.198], [3.033, 4.495, 7.483], [9.944, 7.774, 7.752], [8.742, 3.339, 16.361], [0.244, 1.29, 12.202], [5.924, 9.937, 6.65], [8.842, 2.826, 7.897], [9.831, 9.829, 9.703], [4.935, 7.755, 5.586], [0.576, 4.932, 6.686], [10.242, 9.147, 5.557], [0.83, 7.582, 9.907], [8.173, 9.661, 9.494], [5.564, 2.764, 9.117], [5.98, 1.523, 8.19], [8.661, 7.166, 13.204], [2.441, 4.619, 12.362], [8.746, 3.878, 10.22], [6.428, 8.249, 12.246], [1.67, 0.915, 8.414], [10.326, 1.927, 5.927], [8.086, 10.448, 8.043], [1.745, 5.08, 9.622], [1.3, 3.584, 11.789], [5.418, 2.013, 13.182], [10.25, 6.385, 18.201], [1.562, 5.188, 23.58], [1.797, 0.454, 18.155], [8.567, 6.633, 22.049], [6.34, 4.36, 16.442], [8.648, 1.616, 19.936], [10.271, 7.968, 19.301], [10.548, 8.27, 15.357], [1.496, 1.486, 19.878], [6.81, 2.797, 21.574], [10.361, 2.807, 19.338], [1.555, 2.745, 23.517], [7.087, 6.232, 18.219], [3.311, 4.04, 23.156], [1.682, 4.001, 19.653], [6.812, 4.047, 23.16], [0.094, 4.063, 17.752], [5.065, 10.439, 23.576], [3.554, 3.1, 19.386], [10.309, 8.04, 21.558], [3.059, 8.115, 19.492], [3.444, 4.531, 17.865], [2.75, 7.226, 17.758], [3.804, 8.476, 16.371], [5.242, 0.418, 17.882], [6.815, 10.767, 21.763], [8.568, 10.445, 23.574], [6.956, 2.741, 19.499], [3.315, 5.511, 21.764], [5.084, 7.078, 16.5], [6.748, 7.812, 19.412], [10.312, 10.766, 21.752], [3.41, 1.681, 17.93], [3.31, 2.79, 21.568], [1.52, 6.806, 19.93], [5.065, 1.382, 22.054], [10.315, 9.294, 23.142], [1.563, 1.379, 22.041], [10.304, 2.794, 21.562], [1.293, 9.33, 19.274], [2.507, 8.137, 14.811], [8.567, 7.292, 20.035], [8.563, 2.752, 23.526], [5.065, 6.63, 22.053], [7.225, 1.92, 14.764], [3.316, 9.292, 23.146], [6.825, 8.045, 21.567], [3.319, 8.039, 21.564], [3.317, 10.763, 21.756], [5.059, 5.191, 23.584], [4.909, 10.096, 16.157], [3.632, 9.619, 18.317], [1.564, 7.997, 23.512], [5.133, 1.556, 19.897], [1.599, 5.407, 18.14], [8.774, 5.133, 17.452], [8.575, 8.001, 23.524], [6.814, 5.518, 21.77], [0.716, 3.389, 15.129], [8.563, 1.386, 22.048], [1.564, 6.625, 22.045], [5.283, 5.447, 17.611], [5.058, 2.748, 23.53], [8.473, 4.039, 19.178], [5.07, 7.998, 23.522], [8.564, 5.196, 23.581], [10.314, 5.512, 21.76], [4.901, 7.06, 19.778], [6.82, 9.295, 23.152], [10.31, 4.041, 23.152], [1.566, 10.439, 23.567], [1.74, 9.872, 16.316], [1.155, 4.804, 14.838], [5.4, 4.099, 19.343], [8.829, 6.642, 16.06], [6.826, 1.423, 13.386], [10.142, 2.301, 15.988], [0.156, 5.584, 13.965], [7.092, 2.837, 16.17], [6.845, 10.446, 13.333], [1.335, 9.08, 15.047], [7.832, 8.781, 13.277], [6.423, 9.559, 18.706], [0.2, 1.546, 17.566], [7.814, 2.066, 12.298], [8.085, 8.883, 15.217], [9.241, 9.758, 12.825], [6.616, 1.913, 17.609], [5.117, 3.11, 11.897], [1.467, 5.606, 16.065], [9.291, 8.701, 17.497], [9.077, 8.145, 16.061], [1.149, 9.952, 13.822], [2.453, 4.652, 13.998], [9.917, 1.066, 14.788]]}, "run_times": ["melt and quench of 2 cells with the learned potential PET-MAD, 64 runs (168 atoms): 2,604 to 7,128 s each on 4 vCPUs (AMD EPYC, Intel Xeon).", "r²SCAN relaxation, 127 runs (168 atoms): 114 to 1,436 s each on 16 vCPUs (AMD EPYC, Intel Xeon).", "HSE06 single point, 4 runs (168 atoms): 409 to 771 s each on 16 vCPUs (AMD EPYC, Intel Xeon)."]}